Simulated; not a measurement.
{"formula": "Sr2Ni3PdAs4", "space_group": "P-4m2", "property": "optical response and colour of a metal", "method": {"name": "r²SCAN", "program": "dft", "known_error": "In our tests on 21 metals, its reflectance near 633 nm missed the measured one by 4 percentage points in the median, but by 19 to 28 in copper, TiN and AuAl₂, and in an earlier test by 38 in VN."}, "notes": ["The spectrum is that of independent particles, without local fields or spin–orbit coupling. The free electrons' damping isn't calculated, but taken as 0.1 eV. The transitions between bands are smeared by 0.1 eV, and their lifetimes, which would smooth peaks and dips, are left out.", "A reflectance is a flat surface's at normal incidence, and the colour is that of its mirror reflection in daylight. They and ε are means over polarisations. The film is free-standing and has that mean ε, and the sunlight is AM1.5G. The sphere is far smaller than the wavelength, and a value for a range is a mean over photon energy. The dip is the lowest clear local minimum from 390 to 750 nm, and its place is only rough.", "The lowest plasmon is taken as the first energy at which ε₁ rises through zero with an ε₂ under 2, or under 5 if that zero is sharp. The strongest peak of energy loss can lie far higher. Over 8 eV ε₁ often grazes zero, so the plasmon can be many eV wide, and another zero could have counted. Its energy hasn't been tested against measurement."], "structure": {"cell": {"a": 4.286, "c": 9.701}, "sites": [["Sr", "2g", 0, 0.5, 0.2529], ["Ni", "1a", 0, 0, 0], ["Ni", "2g", 0, 0.5, 0.6134], ["Pd", "1b", 0.5, 0.5, 0], ["As", "1c", 0.5, 0.5, 0.5], ["As", "1d", 0, 0, 0.5], ["As", "2g", 0, 0.5, 0.862]], "relaxed_in": "r²SCAN", "starting_structure": "a calculated one from the Alexandria database"}, "values": {"unscreened_plasma_energy_of_free_electrons_eV": 3.77, "least_unscreened_plasma_energy_over_polarisations_eV": 2.76, "polarisation_of_plasmon_and_onset": "across c", "lowest_plasmon_eV": 15.33, "interband_onset_eV": null, "reflectance_percent": {"450 nm": 26, "550 nm": 46, "633 nm": 59, "650 nm": 60}, "permittivity_at_633_nm": {"ε1": -6.2, "ε2": 9.1}, "dip_in_reflectance": {"wavelength_nm": 440, "reflectance_percent": 25}, "interband_ε2": {"0.5 eV": 55, "0.75 eV": 48, "1 eV": 34, "1.25 eV": 23, "1.5 eV": 15, "2 eV": 8.3, "3 eV": 6.2, "5 eV": 7.0}, "plasmonic_quality_−ε1/ε2_at_633_nm": 0.68, "colour_CIELAB": {"L*": 74, "a*": 3, "b*": 24, "C*": 24}, "sunlight_absorbed_by_an_opaque_piece_percent": 42, "daylight_through_a_10_nm_film_percent": 49, "width_of_hyperbolic_range_eV": 0.0, "absorption_of_a_small_sphere_in_water_um2_per_um3": {"400 to 700 nm": 28, "700 to 1350 nm": 6.6}, "mean_interband_ε2_from_800_to_2500_nm": 33}, "ground_state": {"method": "r²SCAN", "program": "dft", "energy_above_hull_meV_per_atom": 23, "magnetic_order": "none"}, "notes_on_the_results": {"notes": ["The free electrons' plasma energy is 3.77 eV (4.2 across c and 2.8 along c). The plasmon is given for light polarised across c, where the crystal conducts best. That polarisation's ε₁ first rises through zero at 2.56 eV, but with an ε₂ of 6.5 that is too damped to count as a plasmon. The lowest zero that is sharp, or has little loss, is the plasmon at 15.33 eV.", "Up to 8 eV, the mean ε₂ of the transitions between bands has a local peak of 9.8 at 4.3 eV. For light polarised across c, the ε₂ of the transitions between bands is already over 1 at 0.3 eV, the lowest energy that is looked at, so no onset is given. A clear window, in which it stays under 1 just above the plasmon, is looked for only where the plasmon lies under 5 eV.", "At 633 nm, depending on the polarisation, it reflects 57% across c and 63% along c, a contrast of 6 points.", "Between 0.5 and 5 eV, a small sphere of it in water absorbs with its most prominent peak at 2.51 eV, where its cross-section for each volume is 38 μm² per μm³ and ε is −1.1 + 4.3i for the polarisation that absorbs most. By 5 eV that cross-section has risen further, to 59. The sphere's plasmon needs ε₁ near −3.5 and a small ε₂.", "From 5.49 eV to 6.23 eV, ε₁ is negative for one polarisation and positive for another, and that is the widest of several such stretches. But to count as hyperbolic it has to be larger in size than ε₂ in both, and no such range is 0.05 eV wide. Within that stretch it comes nearest at 5.80 eV, where ε is −0.72 + 6.2i across c and 0.89 + 5.5i along c."]}, "run_times": {"this_property": ["r²SCAN single point with independent-particle optics (10 atoms, 300 k-points, 75-point k-mesh for the optics, 161 bands, k·p interpolation between the k-points): 1.8 min on 4 vCPUs (AMD EPYC)."]}}